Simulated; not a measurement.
{"formula": "Y5GaAl2", "space_group": "I4/mcm", "property": "Bader charges", "method": {"name": "r²SCAN, with Bader's analysis of the density", "program": "our DFT code", "known_error": "In our tests on over 100 crystals, our DFT code's and VASP's mean charges of an element differed by 0.01 e in the median, and by about 0.3 e at most, in perchlorates, where our DFT code's match a calculation with all the electrons."}, "notes": ["Sites are numbered by element in the order of the structure's list, and are given only where an element's atoms differ by 0.05 e or more.", "A Bader charge is not an oxidation state: in a salt it's usually smaller, and in an alloy it also counts how the atoms share the space.", "Our own script averages the atoms' charges, and gives any maximum of the density on a bond between two like atoms of a non-metal or metalloid to those atoms.", "Electrons between the atoms, as in an electride, count as an atom's unless the density has a maximum there."], "caution": "The crystal's structure or ground state is in some doubt; see the notes after the results.", "values": {"mean_charges_e": {"Y": 1.32, "Ga": -2.54, "Al": -2.01}, "charges_of_unlike_sites_e": {"Y1": 1.4, "Y2": 1.3}, "mean_basin_volumes_Å3": {"Y": 20.5, "Ga": 42.1, "Al": 34.5}, "electrons_outside_the_atoms_per_formula_unit": 0.04}, "structure": {"cell": {"a": 7.767, "c": 14.192}, "sites": [["Y", "4c", 0, 0, 0], ["Y", "16l", 0.1699, 0.6699, 0.1485], ["Ga", "4a", 0, 0, 0.25], ["Al", "8h", 0.3794, 0.8794, 0]], "relaxed_in": "r²SCAN", "starting_structure": "a calculated one from the Alexandria database"}, "ground_state": {"method": "r²SCAN", "program": "our DFT code", "energy_above_hull_meV_per_atom": 26, "magnetic_order": "ferromagnetic", "kind_of_order_is_decided_in_this_method": false}, "notes_on_the_results": {"notes": ["The density has maxima away from the nuclei, whose 0.04 electrons per formula unit belong to no atom.", "The remaining notes are on the crystal's structure and ground state.", "The magnetic order is undecided, since a rougher run with opposed spins, which are slight within the atomic spheres, ended near or below parallel spins and wasn't followed up. DFT often gives a metal weak moments that the real one lacks, so this one's may not be real."]}, "run_times": {"this_property": ["Our DFT code, r²SCAN single point with Bader charges, 2 runs (16 atoms, 200 k-points, spin-polarised): 47 to 55 s each on 16 vCPUs (AMD EPYC)."]}}